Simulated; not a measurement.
{"formula": "Na3Mg2TaO6", "space_group": "C2/m", "property": "orbital make-up of the electronic states", "method": {"name": "r²SCAN, with Löwdin's projections of the states", "program": "our DFT code", "known_error": "In our tests on 61 crystals, our DFT code and VASP agreed within 0.05 eV on a centre and 1 point on a share nine times in ten, but another choice of orbitals often changes a share by 10 to 60% of itself, and typically moves a centre by 0.1 eV, or by 0.3 for an early metal's d and 0.7 for a metal's p."}, "notes": ["Our DFT code projects the states on free atoms' orbitals, made orthogonal by Löwdin's method, and our own script averages over energy, so counts and shares are approximate.", "A shell's centre is the mean energy of the middle 80% of its filled states, over all its element's atoms, and its marks are the means around their 10% and 90% points. Its count includes its share of the bonds, so a formally empty shell has one too.", "What a shell has below the lowest energy that is counted, as in the 2s bands of N, O and F, is left out, so its count can be short.", "Energies are from the valence-band top, and states are counted down to −12 eV. A shell may have gaps between its marks, so its centre is a mean and needn't be a level. Weight in a distant band can pull a mark far out, and the centre too.", "The shares of the highest filled and the lowest empty state are means over any states that are degenerate with them. Those within 0.3 eV can differ, since a flatter band nearby can outweigh that state.", "The rest of the states lies in shells that aren't named, such as most elements' outer s, or in no orbital, as between the atoms. Most metals' empty p shells aren't projected on, so their neighbours' counts and shares take in part of that weight.", "These states are calculated without spin–orbit coupling, which would split Ta 5d.", "The remaining notes are on the crystal's structure and ground state.", "In a wide-gap oxide of Ti, V, Nb, Ta, Mo or W, the gap in r²SCAN is typically 0 to 15% below the measured edge of absorption, by our tests."], "structure": {"cell": {"a": 5.314, "b": 9.2, "c": 5.648, "beta": 108.27}, "sites": [["Na", "2a", 0, 0, 0], ["Na", "4g", 0, 0.3275, 0], ["Mg", "4h", 0, 0.1663, 0.5], ["Ta", "2d", 0, 0.5, 0.5], ["O", "4i", 0.2513, 0, 0.7032], ["O", "8j", 0.2263, 0.3415, 0.7037]], "relaxed_in": "r²SCAN", "starting_structure": "a calculated one from the Alexandria database"}, "values": {"filled_shells": {"Ta 5d": {"electrons_per_atom": 2.4, "centre_eV": -3.27, "lower_mark_eV": -4.0, "upper_mark_eV": -2.1}, "O 2p": {"electrons_per_atom": 5.2, "centre_eV": -1.61, "lower_mark_eV": -3.5, "upper_mark_eV": -0.3}}, "shares_within_0.3_eV_of_the_valence_band_top_percent": {"O 2p": 98, "the rest": 2}, "shares_within_0.3_eV_of_the_conduction_band_bottom_percent": {"Ta 5d": 71, "O 2p": 18, "the rest": 11}, "shares_of_the_highest_filled_state_percent": {"O 2p": 98, "the rest": 2}, "shares_of_the_lowest_empty_state_percent": {"Ta 5d": 70, "O 2p": 15, "the rest": 15}}, "ground_state": {"method": "r²SCAN", "program": "our DFT code", "energy_above_hull_meV_per_atom": 7, "magnetic_order": "none"}, "run_times": {"this_property": ["Our DFT code, r²SCAN single point with density of states (12 atoms, 180 k-points, 1,859-point k-mesh for the density of states): 23 s on 16 vCPUs (Intel Xeon)."]}}